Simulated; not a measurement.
{"formula": "Na2SrPbF6", "space_group": "R3", "property": "refractive index and optical absorption", "method": {"name": "r²SCAN by independent particles, moved to HSE06's gap, without excitons, local fields, phonons or spin–orbit coupling", "program": "dft", "known_error": "In our tests on 54 crystals with direct gaps over 1.2 eV, it missed the refractive index measured below the gap by 3% on average, while Abbe numbers were about a quarter too high, and absorption near the edge was often only half the measured."}, "notes": ["If p, d or f levels of Pb form a band edge, spin–orbit coupling mixes them, which can shrink the spread between polarisations.", "The onsets share the error of HSE06's gap. In our tests on ten halides of Tl or Pb, HSE06 without spin–orbit coupling missed the measured gap by 0.3 eV on average, either way.", "In our tests on five halides of Tl or Pb, HSE06's gap with the coupling was 0.4 to 1.0 eV narrower than the measured one.", "Coordinates of k are in the reciprocal axes of the conventional cell.", "The remaining notes are on the crystal's structure and ground state.", "Without spin–orbit coupling, the gap in r²SCAN of a halide of Tl or Pb is typically about 10% too narrow.", "With spin–orbit coupling a gap in r²SCAN is usually too narrow, so it needn't be nearer the real one than the gap without."], "caution": "Some of these results are doubtful; see the notes after them.", "values": {"refractive_index_at_long_wavelengths": 1.54, "electronic_permittivity": 2.38, "refractive_index_at_589_nm": 1.56, "birefringence_at_long_wavelengths": 0.004, "birefringence_at_589_nm": 0.004, "abbe_number": 46, "onset_of_direct_absorption_at_1_per_μm_eV": 6.19, "onset_above_band_gap_eV": 0.03, "onset_of_direct_absorption_at_10_per_μm_eV": 6.58, "direct_absorption_at_589_nm_per_μm": 0, "efficiency_of_an_ideal_solar_cell_0.5_μm_thick_by_direct_absorption_percent": 0.0}, "structure": {"cell": {"a": 6.041, "c": 14.847}, "sites": [["Na", "3a", 0, 0, 0], ["Na", "3a", 0, 0, 0.5004], ["Sr", "3a", 0, 0, 0.2211], ["Pb", "3a", 0, 0, 0.7237], ["F", "9b", 0.0252, 0.7321, 0.6071], ["F", "9b", 0.029, 0.4091, 0.769]], "relaxed_in": "r²SCAN", "starting_structure": "a calculated one from the Alexandria database"}, "ground_state": {"method": "r²SCAN", "program": "dft", "energy_above_hull_meV_per_atom": 58, "magnetic_order": "none"}, "notes_on_the_results": {"notes": ["Every transition is moved up by 0.91 eV, which makes the least direct gap 6.18 eV, as in HSE06. The band gap in HSE06 is 6.16 eV, and without phonons nothing is absorbed between the two.", "The transition across r²SCAN's least direct gap, at the zone-boundary point k = (0, 0, 1.5), is allowed: its Kane energy 2|p|²/m is 2.00 eV, as a mean over polarisations (0.00 across c and 6.0 along c).", "Some polarisation reaches 1 per μm at 6.18 eV, and at 6.59 eV all of them do, a spread of 0.41 eV. By axis, it is first reached at 6.59 eV across c and 6.18 eV along c.", "Up to 13 eV, the mean ε₂, smoothed by 0.1 eV, has peaks of 2.7 at 6.8 eV, 2.0 at 7.8 eV, 2.0 at 8.5 eV and 2.6 at 9.8 eV.", "Spin–orbit coupling, which is left out, narrows the least direct gap by 0.36 eV, and may move the onsets by as much."]}, "run_times": {"this_property": ["HSE06 single point with band energies (10 atoms, 3×3×3 k-mesh, bands at 4 k-points): 22 s on 16 vCPUs (Intel Xeon).", "r²SCAN single point with independent-particle optics (10 atoms, 5×5×5 k-mesh, 80 bands, k·p interpolation between the k-points): 57 s on 4 vCPUs (Intel Xeon).", "r²SCAN single point with independent-particle optics (10 atoms, 5×5×5 k-mesh, 1 k-point for the optics, 26 empty bands): 20 s on 4 vCPUs (Intel Xeon).", "Together these used 11 vCPU-minutes."]}}